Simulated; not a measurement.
{"formula": "K2Cr2SnO6", "space_group": "C2/m", "property": "magnetic ground state among collinear orders", "method": {"name": "r²SCAN+U (U = 1 eV on Cr)", "program": "dft", "known_error": "On oxides and halides with a U in our tests, it told rightly whether a magnet has a net moment or is an antiferromagnet in 158 of 184, missed measured ordered moments by 0.3 μB on average, and gave an order to 10 of 11 that really have none. Its competing phases and elements may have used any of our builds. Put on one zero, their energies agreed within 0.13 meV per atom in nine of ten, but about one magnetic run in fifty ended in another state."}, "notes": ["The moments are spins alone, and a site's is that within a sphere whose radius is about 0.4 of its atom's shortest bond.", "The values with spin–orbit coupling rest on a further run, with no atom moved and the spins started along c. All the others leave it out.", "In our tests on oxides, the gap in r²SCAN with a U missed measured ones by 0.5 eV on average, and was about as often too wide as too narrow."], "caution": "Some of these results are doubtful; see the notes after them.", "values": {"magnetic_order": "antiferromagnetic", "kind_of_order_is_decided_in_this_method": true, "net_moment_μB_per_formula_unit": 0.0, "site_moments_μB": {"Cr": [2.48, -2.48]}, "with_spin_orbit": {"sizes_of_spin_moments_μB": {"Cr": 2.48}}, "without_it_on_the_same_k_points": {"sizes_of_spin_moments_μB": {"Cr": 2.48}}, "list_of_orders": [{"order": "the ground state's order (spins opposed in 1/3 of the Cr–Cr pairs at 3.06 Å, none at 6.42 Å and none at 6.45 Å)", "energy_meV_per_magnetic_atom": -1.6}, {"order": "spins opposed in 1/3 of the Cr–Cr pairs at 3.06 Å, all at 6.42 Å and all at 6.45 Å", "energy_meV_per_magnetic_atom": -1.6}, {"order": "parallel spins", "energy_meV_per_magnetic_atom": 0}, {"order": "spins opposed in none of the Cr–Cr pairs at 3.06 Å, all at 6.42 Å and all at 6.45 Å", "energy_meV_per_magnetic_atom": 0.0}, {"order": "spins opposed in all of the Cr–Cr pairs at 3.06 Å, none at 6.42 Å and all at 6.45 Å", "energy_meV_per_magnetic_atom": 13.2}]}, "structure": {"cell": {"a": 5.294, "b": 9.175, "c": 6.451, "beta": 106.56}, "sites": [["K", "4g", 0, 0.1694, 0], ["Cr", "4h", 0, 0.3344, 0.5], ["Sn", "2c", 0, 0, 0.5], ["O", "4i", 0.2804, 0, 0.3316], ["O", "8j", 0.227, 0.1718, 0.6663]], "relaxed_in": "r²SCAN+U (U = 1 eV on Cr)", "starting_structure": "a guess, made by putting other elements into another crystal's structure, and relaxing or resizing it with learned potentials"}, "ground_state": {"method": "r²SCAN+U", "program": "dft", "energy_above_hull_meV_per_atom": 0}, "notes_on_the_results": {"notes": ["By their coarse meshes of k-points, the list's energies can be several meV off.", "Spins are opposed in all of the Cr–Cr pairs at 3.04 Å and in none at 3.07 Å. The spins form (010) layers 1.6 to 3.0 Å apart, two up and two down.", "This is the lowest state found from 13 collinear starts. The list's distances and energies, per Cr, are from rougher runs with fewer k-points, on the structure relaxed from parallel spins. With the two compared states relaxed and with the full k-points, this state lies 2.2 meV per Cr below parallel spins. The list leaves out further states, from +0.5 up."]}}